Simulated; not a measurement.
{"formula": "Ru", "space_group": "Fmm2", "property": "orbital make-up of the electronic states", "method": {"name": "r²SCAN, with Löwdin's projections of the states", "program": "our DFT code", "known_error": "In our tests on 61 crystals, our DFT code and VASP agreed within 0.05 eV on a centre and 1 point on a share nine times in ten, but another choice of orbitals often changes a share by 10 to 60% of itself, and typically moves a centre by 0.1 eV, or by 0.3 for an early metal's d and 0.7 for a metal's p."}, "notes": ["Our DFT code projects the states on free atoms' orbitals, made orthogonal by Löwdin's method, and our own script averages over energy, so counts and shares are approximate.", "A shell's centre is the mean energy of the middle 80% of its filled states, over all its element's atoms, and its marks are the means around their 10% and 90% points. Its count includes its share of the bonds, so a formally empty shell has one too.", "Energies are from the Fermi level, and states are counted down to −12 eV. A shell may have gaps between its marks, so its centre is a mean and needn't be a level. Weight in a distant band can pull a mark far out, and the centre too.", "Densities of states are of both spins, and are converged to about 5%, except beside narrow peaks and in dips. Those at the Fermi level are averaged over about 0.1 eV, so beside a steep edge they take in its tail.", "The rest of the states lies in shells that aren't named, such as most elements' outer s, or in no orbital, as between the atoms. Most metals' empty p shells aren't projected on, so their neighbours' counts and shares take in part of that weight."], "values": {"filled_shells": {"Ru 4d": {"electrons_per_atom": 7.1, "centre_eV": -3.26, "lower_mark_eV": -5.7, "upper_mark_eV": -0.8}}, "states_at_the_fermi_level_per_eV_per_atom": 0.73, "mean_states_per_eV_per_atom_in_ranges_from_the_fermi_level": {"−1.5 to 0 eV": 1.03, "−0.3 to 0 eV": 0.76, "0 to 0.3 eV": 0.78, "0 to 1.5 eV": 1.18}, "shares_at_the_fermi_level_percent": {"Ru 4d": 93, "the rest": 7}, "states_at_the_fermi_level_per_eV_per_atom_of_its_element": {"Ru 4d": 0.68}}, "structure": {"cell": {"a": 2.702, "b": 13.008, "c": 4.66}, "sites": [["Ru", "4a", 0, 0, 0], ["Ru", "8c", 0, 0.161, 0.3253]], "relaxed_in": "r²SCAN", "starting_structure": "a calculated one from the Alexandria database"}, "ground_state": {"method": "r²SCAN", "program": "our DFT code", "energy_above_hull_meV_per_atom": 116, "magnetic_order": "none"}, "notes_on_the_results": {"notes": ["Within 1.5 eV of the Fermi level the density of states, per eV and atom and averaged over about 0.1 eV, is highest (1.76) at +1.45 eV. Within 1.5 eV of the Fermi level it is lowest (0.73) at the Fermi level.", "The remaining notes are on the crystal's structure and ground state.", "Another structure of this formula, a measured one (COD 9017842) in space group P6_3/mmc, lies 114 meV per atom below the crystal."]}, "run_times": {"this_property": ["Our DFT code, r²SCAN single point with density of states (3 atoms, 15×15×15 k-mesh, 28×28×28 k-mesh for the density of states): 30 s on 16 vCPUs (AMD EPYC)."]}}